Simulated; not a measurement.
{"material": "amorphous SiO₂/largely crystalline HfO₂ with an oxide layer of 50% La and 50% Li", "family": "dipole layers between amorphous silica and largely crystalline hafnia", "design": {"dopant": "La", "codopant": "Li", "share": 50}, "added_cations_1e14_per_cm2": {"La": 3.63, "Li": 3.63}, "method": "Learned potentials made this structure. NEP89 quenched the two films, and PET-MAD relaxed them, and then, with every mass set to 25 u, melted the middle of the stack at 5000 K, held it at 3200 K for 4.5 ps, cooled it to 1400 K in 9 ps and then to 100 K, and relaxed it. r²SCAN at 500 eV (PAW, Γ point, dipole correction) then relaxed it for up to 12 steps, towards 0.12 eV/Å. Atoms tagged 0 stayed where the potentials put them, and those tagged 2 moved as one body. The undoped stacks' and crystalline oxides' values were calculated beforehand in the DFT code, with the same PAW files. A threshold shift is the vacuum step of a blank, which is the same stack with a layer of HfO₂, less this stack's.", "check_against_measurements": "This method missed its check: for six elements, differences between mean shifts were 0.32 V off, where 0.25 was allowed and predicting no change gives 0.44. That supports a large change's direction, and not its size. The other quantities are unchecked. No measured shift was compared for Li.", "limits": "There is no silicon channel, gate metal or fixed charge, and the layer was put at the interface by hand. The potentials have no explicit long-range electrostatics. PET-MAD's energies favour large dipoles more than r²SCAN's do, so it probably exaggerates differences between layers. The slab's free faces can set its gap. The melt's height is fixed by an assumed volume for each oxide, which the added thickness mostly repeats.", "note": "This is one small glass. Its step scatters from glass to glass by 0.6 to 1.2 V, depending on the layer, so only the mean of many is a prediction. A state's shares are as the DFT code divides it among the atoms, and another division would give other shares.", "zero_of_the_shifts": "The blank only adds HfO₂ to HfO₂, which should shift nothing, yet its vacuum step lies 0.26 ± 0.05 V from that of the stack with no layer, for an unknown cause. So the zero of these shifts is unsure by about that much, and those from the blank were mostly more negative than the measured ones.", "threshold_shift_of_all_cells_V": {"mean": -0.989, "standard_error": 0.079, "cells": 128, "mean_from_the_stack_with_no_layer": -0.724}, "r2SCAN": {"vacuum_step_hafnia_less_silica_eV": 0.865, "slab_gap_eV": 3.241, "highest_filled_state_shares": {"Si": 0.0, "O": 0.95, "Hf": 0.04, "La": 0.0, "Li": 0.01}, "lowest_empty_state_shares": {"Si": 0.25, "O": 0.7, "Hf": 0.0, "La": 0.0, "Li": 0.04}, "threshold_shift_V": -2.373, "largest_force_left_eV_per_angstrom": 0.099, "dopants": {"La": {"effective_coordination_number": 5.35, "oxygen_bond_angstrom": 2.398, "share_of_its_oxygens_on_Si": 0.6, "share_of_its_oxygens_on_Hf": 0.6}, "Li": {"effective_coordination_number": 2.53, "oxygen_bond_angstrom": 1.951, "share_of_its_oxygens_on_Si": 0.82, "share_of_its_oxygens_on_Hf": 0.18}}, "Si_O_Si_bridges": 39, "oxygens_on_one_Si": 19, "O_O_bonds": 0}, "structure_from_the_learned_potentials": {"cell_angstrom": [10.5, 10.5, 29.0], "elements": "Si O O O O O O Si O Si O O Si O Si Si O O O O O O O Si O Si Si Si O Si O O Si O Si O O O Si Si O O O O O O Si Si O O O O O O Si Si O O O O O Si Si O O O O Si O Si O Si O Hf Hf O Hf Hf Hf O O Hf Hf O O Hf Hf O Hf O O O O O O O Hf O Hf Hf O O O Hf O O O O O O Hf O O Hf O O O Hf O O O Hf O O O Hf O Hf O O O O O O O Hf Hf O Hf Hf O O O O O La Li O O La O O Li O La Li La O Li O", "tags": "0001010101010001011001101010100111000001011010011110001100101100101111101222212122212212112121222111122122112211111112222221122111212121122121111111111111111111", "positions_angstrom": [[4.192, 7.309, 6.507], [10.113, 2.678, 7.183], [5.676, 0.878, 5.385], [0.195, 5.12, 15.312], [7.445, 2.252, 6.891], [1.581, 7.342, 13.034], [2.158, 2.069, 6.662], [5.228, 9.322, 11.757], [2.629, 6.923, 6.28], [0.639, 0.715, 11.822], [1.363, 6.406, 8.608], [2.185, 5.413, 10.868], [7.486, 5.762, 8.842], [6.693, 7.176, 8.728], [5.198, 10.013, 6.204], [8.781, 0.257, 10.002], [8.448, 8.192, 6.641], [7.486, 5.08, 10.27], [8.447, 5.913, 15.452], [10.499, 6.681, 6.24], [5.989, 3.708, 5.517], [3.782, 3.388, 10.274], [2.111, 8.059, 10.521], [3.377, 1.341, 7.457], [10.273, 1.262, 13.013], [1.363, 6.176, 6.98], [5.608, 10.121, 16.23], [5.959, 2.256, 6.267], [7.842, 0.416, 11.267], [1.162, 3.162, 7.343], [6.44, 9.789, 7.225], [10.384, 6.499, 10.911], [1.27, 6.657, 10.198], [9.205, 3.915, 11.986], [8.837, 1.728, 7.488], [5.156, 6.067, 6.148], [8.263, 9.516, 9.044], [6.666, 4.734, 7.887], [5.213, 7.354, 9.345], [9.329, 4.614, 16.192], [4.788, 8.552, 5.601], [3.149, 5.544, 15.078], [4.691, 5.974, 10.152], [4.737, 2.256, 7.367], [6.864, 1.593, 13.435], [1.644, 3.34, 8.899], [6.424, 5.077, 6.293], [6.638, 1.313, 11.908], [7.014, 9.901, 15.491], [5.846, 6.637, 14.898], [8.769, 4.941, 17.775], [8.926, 6.031, 8.158], [8.643, 1.626, 9.095], [3.774, 10.405, 6.873], [3.659, 4.313, 14.123], [7.675, 4.123, 11.616], [4.245, 7.67, 8.105], [7.83, 5.786, 5.793], [5.026, 8.711, 10.192], [1.404, 4.589, 6.657], [8.331, 3.485, 15.497], [2.218, 8.503, 12.175], [8.938, 6.659, 6.648], [8.978, 0.225, 6.876], [9.523, 8.484, 18.096], [2.813, 1.052, 8.955], [3.803, 8.823, 12.439], [2.464, 2.399, 9.931], [1.68, 1.895, 11.214], [3.721, 4.92, 10.984], [6.925, 4.815, 12.855], [8.029, 9.513, 7.433], [4.99, 3.686, 14.842], [9.532, 1.533, 23.188], [4.284, 9.366, 22.087], [0.785, 7.927, 23.612], [6.033, 1.531, 23.189], [1.798, 4.241, 16.221], [9.532, 6.782, 23.187], [0.692, 9.172, 19.958], [2.534, 8.249, 21.795], [7.782, 9.369, 22.09], [2.533, 6.779, 23.184], [1.831, 9.913, 17.423], [0.78, 5.486, 23.554], [0.783, 4.115, 22.086], [2.594, 9.813, 19.256], [7.778, 5.489, 23.561], [2.551, 2.615, 19.404], [7.442, 9.628, 19.964], [7.784, 2.681, 23.614], [9.761, 10.27, 16.149], [6.033, 3.001, 21.799], [5.1, 6.372, 19.195], [7.784, 7.93, 23.615], [4.282, 7.927, 23.613], [7.782, 4.119, 22.088], [2.556, 5.419, 17.632], [6.752, 4.948, 14.807], [6.21, 8.16, 19.297], [4.458, 9.091, 15.728], [2.533, 2.999, 21.794], [4.281, 2.678, 23.613], [4.987, 2.856, 16.925], [7.778, 0.24, 23.563], [9.521, 0.28, 21.603], [2.349, 3.375, 14.364], [7.864, 3.962, 19.928], [0.785, 2.677, 23.612], [2.528, 0.275, 21.602], [2.81, 6.066, 19.494], [0.831, 3.695, 19.913], [4.593, 9.357, 20.024], [6.886, 5.309, 18.776], [5.974, 4.68, 17.013], [1.557, 9.973, 12.286], [0.033, 3.499, 17.066], [0.784, 9.365, 22.086], [9.532, 8.254, 21.799], [6.028, 0.278, 21.603], [0.78, 0.236, 23.556], [4.283, 4.116, 22.086], [2.53, 5.525, 21.601], [6.72, 7.361, 17.517], [5.84, 9.882, 17.88], [6.033, 6.779, 23.188], [6.027, 5.528, 21.601], [5.892, 0.65, 19.51], [3.832, 4.146, 19.917], [3.908, 1.102, 19.365], [4.283, 0.236, 23.558], [3.026, 7.883, 18.721], [6.034, 8.252, 21.799], [3.012, 2.875, 17.363], [9.521, 5.529, 21.602], [9.583, 3.281, 18.968], [10.383, 10.39, 18.022], [9.533, 3.003, 21.799], [2.533, 1.53, 23.186], [9.818, 7.488, 19.776], [4.283, 5.485, 23.557], [7.816, 6.874, 19.776], [6.136, 2.278, 18.417], [1.276, 1.098, 19.155], [10.316, 0.154, 10.495], [0.371, 5.281, 12.845], [2.775, 9.995, 15.88], [0.816, 6.361, 19.576], [6.395, 8.762, 12.605], [8.387, 8.168, 16.081], [5.062, 1.124, 16.033], [9.162, 1.456, 18.502], [5.446, 8.22, 14.052], [6.731, 2.794, 11.105], [4.372, 6.886, 16.666], [3.179, 9.241, 9.385], [8.71, 1.267, 14.688], [5.268, 0.476, 11.494], [5.775, 3.213, 9.503], [3.983, 4.708, 12.56]]}, "structure_after_r2SCAN": {"cell_angstrom": [10.5, 10.5, 29.0], "elements": "Si O O O O O O Si O Si O O Si O Si Si O O O O O O O Si O Si Si Si O Si O O Si O Si O O O Si Si O O O O O O Si Si O O O O O O Si Si O O O O O Si Si O O O O Si O Si O Si O Hf Hf O Hf Hf Hf O O Hf Hf O O Hf Hf O Hf O O O O O O O Hf O Hf Hf O O O Hf O O O O O O Hf O O Hf O O O Hf O O O Hf O O O Hf O Hf O O O O O O O Hf Hf O Hf Hf O O O O O La Li O O La O O Li O La Li La O Li O", "tags": "0001010101010001011001101010100111000001011010011110001100101100101111101222212122212212112121222111122122112211111112222221122111212121122121111111111111111111", "positions_angstrom": [[4.192, 7.309, 6.507], [10.113, 2.678, 7.183], [5.676, 0.878, 5.385], [0.244, 5.308, 15.26], [7.445, 2.252, 6.891], [1.599, 7.374, 13.012], [2.158, 2.069, 6.662], [5.223, 9.367, 11.701], [2.629, 6.923, 6.28], [0.627, 0.73, 11.806], [1.363, 6.406, 8.608], [2.187, 5.43, 10.845], [7.486, 5.762, 8.842], [6.693, 7.176, 8.728], [5.198, 10.013, 6.204], [8.777, 0.262, 10.007], [8.448, 8.192, 6.641], [7.487, 5.076, 10.253], [8.474, 6.022, 15.298], [10.499, 6.681, 6.24], [5.989, 3.708, 5.517], [3.781, 3.401, 10.244], [2.112, 8.078, 10.5], [3.377, 1.341, 7.457], [10.254, 1.289, 12.976], [1.363, 6.176, 6.98], [5.666, 10.248, 16.123], [5.959, 2.256, 6.267], [7.831, 0.432, 11.257], [1.162, 3.162, 7.343], [6.44, 9.789, 7.225], [10.377, 6.531, 10.888], [1.272, 6.676, 10.198], [9.214, 3.905, 11.93], [8.837, 1.728, 7.488], [5.156, 6.067, 6.148], [8.263, 9.516, 9.044], [6.666, 4.734, 7.887], [5.213, 7.354, 9.345], [9.37, 4.753, 16.089], [4.788, 8.552, 5.601], [3.189, 5.621, 14.984], [4.695, 5.968, 10.108], [4.737, 2.256, 7.367], [6.837, 1.655, 13.392], [1.644, 3.34, 8.899], [6.424, 5.077, 6.293], [6.625, 1.342, 11.876], [7.067, 10.001, 15.375], [5.866, 6.732, 14.761], [8.811, 5.101, 17.654], [8.926, 6.031, 8.158], [8.643, 1.626, 9.095], [3.774, 10.405, 6.873], [3.67, 4.37, 14.056], [7.678, 4.115, 11.598], [4.245, 7.67, 8.105], [7.83, 5.786, 5.793], [5.014, 8.732, 10.148], [1.404, 4.589, 6.657], [8.385, 3.613, 15.393], [2.226, 8.535, 12.153], [8.938, 6.659, 6.648], [8.978, 0.225, 6.876], [9.589, 8.599, 17.988], [2.813, 1.052, 8.955], [3.804, 8.882, 12.385], [2.471, 2.403, 9.931], [1.682, 1.899, 11.203], [3.716, 4.935, 10.951], [6.922, 4.828, 12.803], [8.029, 9.513, 7.433], [4.988, 3.741, 14.778], [9.608, 1.684, 23.048], [4.36, 9.518, 21.947], [0.861, 8.079, 23.472], [6.109, 1.682, 23.049], [1.84, 4.366, 16.156], [9.608, 6.934, 23.047], [0.77, 9.298, 19.818], [2.61, 8.401, 21.655], [7.858, 9.52, 21.95], [2.609, 6.93, 23.044], [1.905, 10.072, 17.285], [0.856, 5.638, 23.414], [0.859, 4.267, 21.946], [2.681, 9.947, 19.109], [7.854, 5.64, 23.421], [2.605, 2.729, 19.328], [7.52, 9.769, 19.826], [7.86, 2.833, 23.474], [9.827, 10.382, 16.058], [6.109, 3.153, 21.659], [5.147, 6.526, 19.064], [7.86, 8.082, 23.475], [4.358, 8.079, 23.473], [7.858, 4.27, 21.949], [2.616, 5.564, 17.518], [6.75, 5.045, 14.757], [6.284, 8.296, 19.17], [4.516, 9.232, 15.594], [2.609, 3.15, 21.654], [4.357, 2.83, 23.473], [5.0, 2.967, 16.866], [7.854, 0.391, 23.423], [9.597, 0.431, 21.464], [2.313, 3.487, 14.252], [7.926, 4.107, 19.801], [0.861, 2.829, 23.472], [2.604, 0.426, 21.462], [2.883, 6.214, 19.373], [0.889, 3.826, 19.772], [4.671, 9.499, 19.89], [6.924, 5.446, 18.658], [5.999, 4.792, 16.89], [1.547, 9.992, 12.267], [0.055, 3.636, 16.942], [0.86, 9.517, 21.946], [9.608, 8.405, 21.659], [6.104, 0.43, 21.463], [0.856, 0.388, 23.416], [4.359, 4.268, 21.946], [2.606, 5.676, 21.462], [6.778, 7.473, 17.387], [5.908, 10.004, 17.756], [6.109, 6.931, 23.048], [6.103, 5.679, 21.461], [5.983, 0.784, 19.38], [3.912, 4.279, 19.761], [4.0, 1.254, 19.214], [4.359, 0.388, 23.418], [3.092, 8.024, 18.569], [6.11, 8.404, 21.66], [3.018, 3.0, 17.266], [9.597, 5.68, 21.462], [9.63, 3.42, 18.849], [10.46, 10.508, 17.938], [9.609, 3.155, 21.659], [2.609, 1.681, 23.046], [9.876, 7.604, 19.668], [4.359, 5.637, 23.417], [7.872, 6.997, 19.649], [6.238, 2.408, 18.283], [1.352, 1.211, 19.052], [10.319, 0.158, 10.472], [0.328, 5.319, 12.844], [2.884, 10.244, 15.759], [0.882, 6.494, 19.456], [6.423, 8.802, 12.492], [8.488, 8.269, 15.989], [5.089, 1.242, 15.956], [9.241, 1.59, 18.384], [5.568, 8.377, 14.029], [6.736, 2.806, 11.051], [4.396, 7.035, 16.545], [3.192, 9.252, 9.4], [8.703, 1.363, 14.683], [5.257, 0.514, 11.43], [5.78, 3.31, 9.506], [4.036, 4.752, 12.501]]}, "run_times": ["melt and quench of 2 cells with the learned potential PET-MAD, 64 runs (160 atoms): 3,018 to 5,734 s each on 4 vCPUs (AMD EPYC, Intel Xeon).", "r²SCAN relaxation, 128 runs (160 atoms): 147 to 932 s each on 16 vCPUs (AMD EPYC, Intel Xeon).", "HSE06 single point, 4 runs (160 atoms): 391 to 880 s each on 16 vCPUs (AMD EPYC, Intel Xeon)."]}